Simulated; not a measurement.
{"formula": "In2Te3", "space_group": "Imm2", "property": "cell", "units": {"volume": "Å³ per atom", "a": "Å", "b": "Å", "c": "Å"}, "notes": ["A calculated cell leaves out zero-point and thermal expansion, unless its method names them.", "The starting structure is a calculated one from the Materials Project, with 5 atoms in the primitive cell.", "The real crystal is zinc blende with a third of its In sites empty, at random or in a large superstructure. This is a small ordered model of it, in Imm2.", "A method without structure_from relaxed the crystal itself. Its time sums all of its runs on this crystal, with any search of magnetic orders. A method with structure_from starts from that ground state, whose runs its time leaves out, and so does one with relaxed_again_from, which then relaxes the crystal by its own method. Runs on elements and free atoms, which many crystals share, are mostly left out too. Machines differ, so like runs' times can differ severalfold. K-points are counted before symmetry."], "calculated": {"learned potentials": [{"method": "MACE-MPA-0 (a learned potential that was trained on PBE), at its own relaxed structure and not DFT's", "program": "UPET 0.3.1; MACE 0.3.16; ASE 3.30", "calculation": "a look by learned potentials", "values": {"volume": 37.18}, "vCPU_hours": 0.64, "longest_run": "The learned potentials MACE-MPA-0, PET-MAD, PET-OMat and PET-OMATPES, relaxation in each (42 atoms): 1.8 min on 4 vCPUs (AMD EPYC)", "time_is_shared_with": ["PET-MAD", "PET-OMATPES", "PET-OMat"]}, {"method": "PET-MAD (a learned potential that was trained on r²SCAN), at its own relaxed structure and not DFT's", "program": "UPET 0.3.1; MACE 0.3.16; ASE 3.30", "calculation": "a look by learned potentials", "values": {"volume": 36.94}, "vCPU_hours": 0.64, "longest_run": "The learned potentials MACE-MPA-0, PET-MAD, PET-OMat and PET-OMATPES, relaxation in each (42 atoms): 1.8 min on 4 vCPUs (AMD EPYC)", "time_is_shared_with": ["PET-OMATPES", "PET-OMat", "MACE-MPA-0"]}, {"method": "PET-OMat (a learned potential that was trained on PBE), at its own relaxed structure and not DFT's", "program": "UPET 0.3.1; MACE 0.3.16; ASE 3.30", "calculation": "a look by learned potentials", "values": {"volume": 38.29}, "vCPU_hours": 0.64, "longest_run": "The learned potentials MACE-MPA-0, PET-MAD, PET-OMat and PET-OMATPES, relaxation in each (42 atoms): 1.8 min on 4 vCPUs (AMD EPYC)", "time_is_shared_with": ["PET-MAD", "PET-OMATPES", "MACE-MPA-0"]}, {"method": "PET-OMATPES (a learned potential that was trained on r²SCAN), at its own relaxed structure and not DFT's", "program": "UPET 0.3.1; MACE 0.3.16; ASE 3.30", "calculation": "a look by learned potentials", "values": {"volume": 37.1}, "vCPU_hours": 0.64, "longest_run": "The learned potentials MACE-MPA-0, PET-MAD, PET-OMat and PET-OMATPES, relaxation in each (42 atoms): 1.8 min on 4 vCPUs (AMD EPYC)", "time_is_shared_with": ["PET-MAD", "PET-OMat", "MACE-MPA-0"]}], "the local density approximation": [{"method": "LDA", "program": "our DFT code", "values": {"volume": 33.71, "a": 4.316, "b": 12.88, "c": 6.064}, "vCPU_hours": 0.25, "longest_run": "Our DFT code, LDA relaxation (5 atoms, 240 k-points, 2 steps): 63 s on 4 vCPUs (Intel Xeon)"}], "GGAs": [{"method": "AM05", "program": "VASP 6.6.1", "values": {"volume": 36.4, "a": 4.395, "b": 13.203, "c": 6.274}}, {"method": "BLYP", "program": "our DFT code", "values": {"volume": 42.9, "a": 4.601, "b": 13.903, "c": 6.707}, "vCPU_hours": 0.54, "longest_run": "Our DFT code, BLYP relaxation (5 atoms, 200 k-points, 3 steps): 92 s on 4 vCPUs (Intel Xeon)"}, {"method": "PBE", "program": "VASP 6.6.1", "values": {"volume": 38.24, "a": 4.461, "b": 13.413, "c": 6.39}}, {"method": "PBE", "program": "our DFT code", "values": {"volume": 38.23, "a": 4.461, "b": 13.413, "c": 6.389}, "vCPU_hours": 0.24, "longest_run": "Our DFT code, PBE relaxation (5 atoms, 120 k-points, 8 steps): 89 s on 4 vCPUs (Intel Xeon)"}, {"method": "PBEsol", "program": "our DFT code", "values": {"volume": 35.01, "a": 4.361, "b": 13.042, "c": 6.154}, "vCPU_hours": 0.25, "longest_run": "Our DFT code, PBEsol relaxation (5 atoms, 192 k-points, 8 steps): 2.0 min on 4 vCPUs (Intel Xeon)"}, {"method": "PBEsol", "program": "VASP 6.6.1", "values": {"volume": 35.04, "a": 4.362, "b": 13.046, "c": 6.158}}, {"method": "revPBE", "program": "our DFT code", "values": {"volume": 40.9, "a": 4.524, "b": 13.696, "c": 6.602}, "vCPU_hours": 0.27, "longest_run": "Our DFT code, revPBE relaxation (5 atoms, 120 k-points, 12 steps): 2.3 min on 4 vCPUs (Intel Xeon)"}, {"method": "RPBE", "program": "our DFT code", "values": {"volume": 41.95, "a": 4.548, "b": 13.802, "c": 6.683}, "vCPU_hours": 0.19, "longest_run": "Our DFT code, RPBE relaxation (5 atoms, 120 k-points, 13 steps): 78 s on 4 vCPUs (Intel Xeon)"}], "GGAs with dispersion forces": [{"method": "BEEF-vdW", "program": "VASP 6.6.1", "values": {"volume": 38.98, "a": 4.49, "b": 13.509, "c": 6.426}}, {"method": "optB86b-vdW", "program": "VASP 6.6.1", "values": {"volume": 36.01, "a": 4.392, "b": 13.183, "c": 6.219}}, {"method": "optB88-vdW", "program": "VASP 6.6.1", "values": {"volume": 36.9, "a": 4.427, "b": 13.287, "c": 6.273}}, {"method": "PBE+D3", "program": "our DFT code", "values": {"volume": 35.24, "a": 4.367, "b": 13.098, "c": 6.161}, "vCPU_hours": 0.26, "longest_run": "Our DFT code, PBE+D3 relaxation (5 atoms, 120 k-points, 9 steps): 2.5 min on 4 vCPUs (Intel Xeon)"}, {"method": "rev-vdW-DF2", "program": "VASP 6.6.1", "values": {"volume": 36.2, "a": 4.402, "b": 13.202, "c": 6.23}}, {"method": "revPBE+D3", "program": "our DFT code", "values": {"volume": 34.54, "a": 4.333, "b": 13.037, "c": 6.114}, "vCPU_hours": 0.17, "longest_run": "Our DFT code, revPBE+D3 relaxation (5 atoms, 120 k-points, 9 steps): 51 s on 4 vCPUs (Intel Xeon)"}, {"method": "rVV10", "program": "VASP 6.6.1", "values": {"volume": 37.41, "a": 4.458, "b": 13.35, "c": 6.286}}, {"method": "vdW-DF-cx", "program": "VASP 6.6.1", "values": {"volume": 35.2, "a": 4.362, "b": 13.089, "c": 6.166}}, {"method": "vdW-DF2", "program": "VASP 6.6.1", "values": {"volume": 41.31, "a": 4.597, "b": 13.78, "c": 6.522}}, {"method": "vdW-DF3-opt2", "program": "VASP 6.6.1", "values": {"volume": 35.87, "a": 4.391, "b": 13.163, "c": 6.206}}], "meta-GGAs": [{"method": "LAK", "program": "VASP 6.6.1", "values": {"volume": 39.76, "a": 4.514, "b": 13.59, "c": 6.481}}, {"method": "MS2", "program": "VASP 6.6.1", "values": {"volume": 36.27, "a": 4.386, "b": 13.209, "c": 6.26}}, {"method": "revTPSS", "program": "VASP 6.6.1", "values": {"volume": 36.38, "a": 4.386, "b": 13.22, "c": 6.274}}, {"method": "r²SCAN", "program": "our DFT code", "values": {"volume": 37.35, "a": 4.417, "b": 13.321, "c": 6.348}, "vCPU_hours": 0.17, "longest_run": "Our DFT code, r²SCAN relaxation (5 atoms, 120 k-points, 7 steps): 60 s on 4 vCPUs (Intel Xeon)"}, {"method": "r²SCAN", "program": "VASP 6.6.1", "values": {"volume": 37.36, "a": 4.417, "b": 13.319, "c": 6.351}}, {"method": "r²SCAN", "program": "ABINIT 10.8.3", "values": {"volume": 37.27, "a": 4.415, "b": 13.307, "c": 6.343}}, {"method": "r²SCAN+D3", "program": "our DFT code", "values": {"volume": 36.21, "a": 4.382, "b": 13.199, "c": 6.26}, "vCPU_hours": 0.17, "longest_run": "Our DFT code, r²SCAN+D3 relaxation (5 atoms, 120 k-points, 7 steps): 58 s on 4 vCPUs (Intel Xeon)"}, {"method": "r²SCAN+D4", "program": "our DFT code", "values": {"volume": 36.51, "a": 4.392, "b": 13.231, "c": 6.283}, "vCPU_hours": 0.36, "longest_run": "Our DFT code, r²SCAN+D4 relaxation (5 atoms, 120 k-points, 7 steps): 3.0 min on 4 vCPUs (Intel Xeon)"}, {"method": "r²SCAN+rVV10", "program": "our DFT code", "values": {"volume": 36.04, "a": 4.377, "b": 13.18, "c": 6.246}, "vCPU_hours": 0.45, "longest_run": "Our DFT code, r²SCAN+rVV10 relaxation (5 atoms, 120 k-points, 7 steps): 96 s on 4 vCPUs (Intel Xeon)"}, {"method": "SCAN", "program": "VASP 6.6.1", "values": {"volume": 36.83, "a": 4.402, "b": 13.272, "c": 6.304}}], "hybrid functionals": [{"method": "B3LYP", "program": "our DFT code", "values": {"volume": 40.79, "a": 4.525, "b": 13.703, "c": 6.579}, "vCPU_hours": 1.7, "longest_run": "Our DFT code, B3LYP relaxation (5 atoms, 48 k-points, 7 steps): 4.0 min on 16 vCPUs (Intel Xeon)"}, {"method": "HSE06", "program": "our DFT code", "values": {"volume": 37.36, "a": 4.418, "b": 13.334, "c": 6.343}, "vCPU_hours": 1.2, "longest_run": "Our DFT code, HSE06 single point with band energies (5 atoms, 72 k-points, bands at 2 k-points): 96 s on 16 vCPUs (Intel Xeon)"}, {"method": "HSE06", "program": "VASP 6.6.1", "values": {"volume": 37.24, "a": 4.41, "b": 13.304, "c": 6.347}}, {"method": "HSE06+D3", "program": "our DFT code", "values": {"volume": 33.94, "a": 4.31, "b": 12.971, "c": 6.07}, "vCPU_hours": 4.0, "longest_run": "Our DFT code, HSE06+D3 relaxation (5 atoms, 48 k-points, 8 steps): 9.8 min on 16 vCPUs (Intel Xeon)"}, {"method": "HSEsol", "program": "our DFT code", "values": {"volume": 35.21, "a": 4.354, "b": 13.097, "c": 6.175}, "vCPU_hours": 3.0, "longest_run": "Our DFT code, HSEsol relaxation (5 atoms, 48 k-points, 7 steps): 8.8 min on 16 vCPUs (Intel Xeon)"}, {"method": "PBE0", "program": "our DFT code", "values": {"volume": 37.22, "a": 4.411, "b": 13.318, "c": 6.336}, "vCPU_hours": 2.1, "longest_run": "Our DFT code, PBE0 relaxation (5 atoms, 48 k-points, 4 steps): 4.8 min on 16 vCPUs (Intel Xeon)"}, {"method": "r²SCAN0", "program": "our DFT code", "values": {"volume": 36.81, "a": 4.394, "b": 13.274, "c": 6.312}, "vCPU_hours": 1.3, "longest_run": "Our DFT code, r²SCAN0 relaxation (5 atoms, 48 k-points, 5 steps): 2.7 min on 16 vCPUs (Intel Xeon)"}, {"method": "r²SCANh", "program": "our DFT code", "values": {"volume": 37.13, "a": 4.408, "b": 13.309, "c": 6.329}, "vCPU_hours": 1.1, "longest_run": "Our DFT code, r²SCANh relaxation (5 atoms, 48 k-points, 4 steps): 2.3 min on 16 vCPUs (Intel Xeon)"}]}, "without_a_value": [{"methods": ["r²SCAN-L in VASP"], "why": "Our set-up doesn't run it."}, {"methods": ["OFR2 in VASP"], "why": "Our set-up doesn't run it."}]}